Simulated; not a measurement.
{"formula": "Li5CeTe4", "space_group": "Immm", "property": "electric field gradients and quadrupole couplings", "method": {"name": "r²SCAN+rVV10", "program": "dft", "known_error": "In our tests on 74 crystals, none a known magnet or with a U, 83 quadrupole couplings lay typically 10% from the measured ones, but small ones can be far off, and in four salts with nearly degenerate d orbitals Fe's Mössbauer splittings were mostly 1.6 to 3 times too large."}, "notes": ["The gradients are for atoms at rest. Vzz is the tensor's principal value of largest size. A coupling is the size of eQVzz/h, for the isotope's tabulated quadrupole moment Q (Stone, IAEA, INDC(NDS)-0833, 2021). A site's number counts its element's sites in the structure's order.", "Spin–orbit coupling is left out, which can move the gradients at and beside Ce and Te. In our tests it moved some heavy elements' by next to nothing, and Bi's in Bi₂Se₃ by over half.", "The gradients are those of the magnetic state, whose order, uneven filling of the orbitals or slight distortion can give a site a gradient or an asymmetry that the structure's symmetry forbids. Where it makes a site's atoms differ, the largest is given. An NQR line leaves out the hyperfine field of that order, which would split it.", "The remaining notes are on the crystal's structure and ground state.", "r²SCAN leaves the 4f electron of trivalent Ce at the Fermi level, which can make an insulator a metal. A partly filled 4f shell has several states in r²SCAN, and a calculation can end in one that is up to 0.1 eV per atom above the lowest.", "r²SCAN+rVV10 can choose the wrong magnetic order, or give one to a crystal that really has none."], "caution": "Some of these results are doubtful; see the notes after them.", "values": {"sites": {"Li1": {"Vzz_1e21_V_per_m2": 0.182, "asymmetry": 0.16, "Vzz_axis": "along c", "isotope": "7Li", "quadrupole_coupling_size_MHz": 0.176, "highest_NQR_line_MHz": 0.088}, "Li2": {"Vzz_1e21_V_per_m2": 0.02, "asymmetry": 0.76, "Vzz_axis": "along a", "isotope": "7Li", "quadrupole_coupling_size_MHz": 0.019, "highest_NQR_line_MHz": 0.011}, "Ce": {"Vzz_1e21_V_per_m2": null}, "Te1": {"Vzz_1e21_V_per_m2": -4.75, "asymmetry": 0.22}, "Te2": {"Vzz_1e21_V_per_m2": 5.45, "asymmetry": 0.89}}}, "structure": {"cell": {"a": 4.484, "b": 8.185, "c": 14.897}, "sites": [["Li", "2a", 0, 0, 0], ["Li", "8l", 0, 0.2007, 0.3181], ["Ce", "2d", 0.5, 0, 0.5], ["Te", "4h", 0, 0.2698, 0.5], ["Te", "4j", 0.5, 0, 0.2809]], "relaxed_in": "r²SCAN+rVV10", "starting_structure": "a calculated one from the Alexandria database"}, "ground_state": {"method": "r²SCAN+rVV10", "program": "dft", "energy_above_hull_meV_per_atom": 49, "magnetic_order": "antiferromagnetic"}, "notes_on_the_results": {"notes": ["In 10²¹ V/m², Vzz comes out as −3.36 (asymmetry 0.74) at Ce. That isn't given as a value, since the f shell may be partly filled, and this calculation can't be relied on for which of its orbitals are filled.", "Where the asymmetry is near 1, Vzz's sign and axis say little.", "The remaining notes are on the crystal's structure and ground state.", "Beside the open 4f shell of trivalent Ce, the gap in r²SCAN+rVV10 usually opens at the 4f levels, and one of this size was typically a third of HSE06's in our tests."]}, "run_times": {"this_property": ["r²SCAN+rVV10 single point with electric field gradients (20 atoms, 96 k-points, spin-polarised): 1.9 min on 16 vCPUs (Intel Xeon)."]}}